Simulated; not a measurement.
{"formula": "Ba3Sr3PuO8", "space_group": "R-3m", "property": "magnetic ground state among collinear orders", "method": {"name": "r²SCAN", "program": "dft", "known_error": "On compounds of Ce, Yb and the actinides in our tests, it told rightly whether a magnet has a net moment or is an antiferromagnet in 29 of 41, and gave moments to 30 of 43 that have no magnetic order."}, "notes": ["The moments are spins alone, and a site's is that within a sphere whose radius is about 0.4 of its atom's shortest bond.", "The values with spin–orbit coupling rest on a further run, with no atom moved and the spins started along c. All the others leave it out. A small change in an actinide's spin doesn't show that the coupling matters little.", "A partly filled 5f shell has several states in r²SCAN, and a calculation can end in one that is up to 0.1 eV per atom above the lowest, with another gap and another ranking of the magnetic orders.", "The moments on plutonium are the spins alone, without the orbital moment, which opposes the spin and is usually as large or larger. The real moments on plutonium, and their order, may be quite different, or they may vanish.", "r²SCAN puts the filled 5f levels of plutonium too high and the empty ones too low, so the real gap may be much wider than r²SCAN's, as it was by 1.5 to 2 eV in our tests of three dioxides."], "caution": "Some of these results are doubtful; see the notes after them.", "structure": {"cell": {"a": 7.384, "c": 18.79}, "sites": [["Ba", "9d", 0.5, 0, 0.5], ["Sr", "9e", 0.5, 0, 0], ["Pu", "3a", 0, 0, 0], ["O", "6c", 0, 0, 0.2564], ["O", "18h", 0.1451, 0.8549, 0.068]], "relaxed_in": "r²SCAN", "starting_structure": "a calculated one from the Alexandria database"}, "values": {"magnetic_order": "ferromagnetic", "kind_of_order_is_decided_in_this_method": false, "net_moment_μB_per_formula_unit": 4.0, "magnetisation_T": 0.16, "site_moments_μB": {"Pu": 3.57}, "with_spin_orbit": {"sizes_of_spin_moments_μB": {"Pu": 3.38}, "net_spin_moment_μB_per_formula_unit": 3.84}, "without_it_on_the_same_k_points": {"sizes_of_spin_moments_μB": {"Pu": 3.57}, "net_spin_moment_μB_per_formula_unit": 4.0}, "list_of_orders": [{"order": "spins opposed in 2/3 of the Pu–Pu pairs at 7.38 Å and 1/3 at 7.58 Å", "energy_meV_per_magnetic_atom": -68}, {"order": "spins opposed in 2/3 of the Pu–Pu pairs at 7.38 Å and 2/3 at 7.58 Å", "energy_meV_per_magnetic_atom": -0.1}, {"order": "parallel spins", "energy_meV_per_magnetic_atom": 0}, {"order": "spins opposed in none of the Pu–Pu pairs at 7.38 Å and all at 7.58 Å", "energy_meV_per_magnetic_atom": 0.2}]}, "ground_state": {"method": "r²SCAN", "program": "dft", "energy_above_hull_meV_per_atom": 48}, "notes_on_the_results": {"notes": ["By their coarse meshes of k-points, the list's energies can be several meV off.", "The magnetic order is undecided, since the lowest states are too close to rank with confidence. One of them has opposed spins and no net moment, and the values are for another.", "This is the lowest state found from four collinear starts. The list's distances and energies, per Pu, are from rougher runs with fewer k-points, on the structure relaxed from parallel spins. With the full k-points, and relaxed only where that promised a gain, the best other state lies 0.2 meV per Pu higher.", "The rougher runs and the final ones disagree by far more than their k-points explain, so they probably reached different fillings of the orbitals. So the differences from parallel spins in the list aren't couplings of the spins, and the order is in doubt."]}}